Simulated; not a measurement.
{"formula": "AgCu2PS4", "space_group": "Pmn2_1", "property": "core-level shift in X-ray photoemission", "of": {"line": "P 2p", "reference": "CoP, in space group 62"}, "method": {"name": "r²SCAN without spin–orbit coupling, with a core electron taken out of one atom in a supercell of 32 atoms, and the valence electrons relaxed (ΔSCF). Our own script subtracts the reference crystal's result", "program": "VASP 6.6.1, with our DFT code and pydefect 0.10.1 for a charged supercell's images", "known_error": "In our tests on 31 lines of mostly covalent crystals with a gap and no oxygen or halogen, it missed the measured shifts by 0.3 eV on average, usually too high, and by about 0.9 in diamond, AlN and ZnS, while in ionic oxides most shifts were about 1 eV too high."}, "notes": ["The hole leaves the supercell charged. The screening part includes a correction of +0.32 eV for its periodic images, with the electrons' permittivity of 7.6 to 8.1 that our DFT code gives in r²SCAN.", "Counted from the valence band's top, as the known error's measurements of such crystals are too, a shift tells as much of that top as of the atom's charge. Counted from the Fermi level, as most spectra are, the line would lie higher by up to that top's real distance from the conduction band. The top is r²SCAN's, whose error differs between kinds of state, so a small shift between two crystals with unlike tops may be the functional's.", "A positive shift is a higher binding energy than the reference's. The initial-state part is from the level's depth in the ground state, and the screening part is positive where the hole is screened less well than in the reference. Satellites, vibrations and surfaces are left out.", "The level's depth is from the crystal's own cell, and the screening part from two runs of the supercell with the same settings, with the hole and without. There the hole's atom is a species of its own, and the others may have softer PAW files.", "The reference was calculated at its measured structure.", "The remaining notes are on the crystal's structure and ground state.", "r²SCAN puts Cu's and Ag's filled d levels too high, so such a compound's gap is typically 0.6 to 1.1 eV too narrow, and can close."], "values": {"binding_energy_from_the_valence_band_top_eV": 131.58, "binding_energy_shift_eV": 2.08, "initial_state_part_eV": 1.45, "screening_part_eV": 0.63, "counted_from": "the valence band's top", "reference_counted_from": "the Fermi level"}, "structure": {"cell": {"a": 7.634, "b": 6.267, "c": 6.176}, "sites": [["Ag", "2a", 0, 0.1481, 0], ["Cu", "4b", 0.2486, 0.3189, 0.501], ["P", "2a", 0, 0.813, 0.5087], ["S", "2a", 0, 0.1344, 0.5936], ["S", "2a", 0, 0.7789, 0.1741], ["S", "4b", 0.2204, 0.6624, 0.6334]], "relaxed_in": "r²SCAN", "starting_structure": "a calculated one from the Materials Project"}, "ground_state": {"method": "r²SCAN", "program": "our DFT code", "energy_above_hull_meV_per_atom": 0, "magnetic_order": "none"}, "run_times": {"this_property": ["Our DFT code, r²SCAN DFPT permittivity and Born charges with their ground state (16 atoms, 72 k-points, further k-points of its own for the field's response): 49 s on 16 vCPUs (AMD EPYC).", "pydefect, image-charge correction: 1 s on 4 vCPUs (AMD EPYC).", "Its runs, timed or not, include those on its reference."]}}